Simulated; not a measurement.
{"formula": "ZnSO4·7H2O", "space_group": "P2_12_12_1", "property": "relaxed structure and ground state", "method": {"name": "RPBE", "program": "dft", "in_general": "The crystal is relaxed with density functional theory in a plane-wave PAW code, using RPBE, a GGA functional, with spin. DFT starts from a learned potential's guess (PET-MAD or PET-OMat) where that lies near the starting structure, and from the starting structure too where the guess goes far. A few collinear magnetic orders are tried wherever a moment survives, and the relaxation keeps the starting symmetry unless such an order lowers it. All this is at 0 K, for perfectly ordered crystals, without zero-point energy, spin–orbit coupling, a Hubbard U or long-range dispersion forces."}, "structure": {"cell": {"a": 6.963, "b": 12.212, "c": 12.78}, "sites": [["Zn", "4a", 0.0385, 0.0795, 0.3869], ["H", "4a", -0.0173, 0.5183, 0.3785], ["H", "4a", 0.0259, 0.8943, 0.5148], ["H", "4a", 0.0344, 0.6341, 0.9007], ["H", "4a", 0.0372, 0.565, 0.4886], ["H", "4a", 0.1035, 0.2656, 0.2766], ["H", "4a", 0.1233, 0.7636, 0.2026], ["H", "4a", 0.1106, 0.9071, -0.008], ["H", "4a", 0.2257, 0.5843, 0.9486], ["H", "4a", 0.1786, 0.7847, 0.9652], ["H", "4a", 0.1992, 0.8796, 0.4365], ["H", "4a", 0.1944, 0.4208, 0.7228], ["H", "4a", 0.1998, 0.9196, 0.7243], ["H", "4a", 0.2397, 0.543, 0.6856], ["H", "4a", 0.2557, 0.9561, 0.243], ["S", "4a", 0.0069, 0.2186, 0.8157], ["O", "4a", 0.0025, 0.2398, 0.325], ["O", "4a", 0.0123, 0.3419, 0.8183], ["O", "4a", 0.0493, 0.4997, 0.4439], ["O", "4a", 0.073, 0.173, 0.9184], ["O", "4a", 0.0739, 0.9175, 0.4465], ["O", "4a", 0.1131, 0.6309, 0.9643], ["O", "4a", 0.1385, 0.1776, 0.7288], ["O", "4a", 0.1941, 0.68, 0.7068], ["O", "4a", 0.1937, 0.0294, 0.2412], ["O", "4a", 0.2036, 0.8624, 0.9517], ["O", "4a", 0.233, 0.5357, 0.1717]], "relaxed_in": "RPBE", "starting_structure": "a measured one from the Crystallography Open Database", "before_relaxation": {"space_group": "P2_12_12_1", "cell": {"a": 6.772, "b": 11.728, "c": 11.973}, "sites": [["Zn", "4a", 0.0399, 0.0777, 0.3939], ["H", "4a", 0.015, 0.518, 0.374], ["H", "4a", 0.026, 0.885, 0.496], ["H", "4a", 0.038, 0.631, 0.903], ["H", "4a", 0.06, 0.568, 0.475], ["H", "4a", 0.085, 0.254, 0.271], ["H", "4a", 0.092, 0.754, 0.193], ["H", "4a", 0.122, 0.904, 0.005], ["H", "4a", 0.176, 0.585, 0.945], ["H", "4a", 0.186, 0.81, 0.965], ["H", "4a", 0.197, 0.871, 0.432], ["H", "4a", 0.21, 0.436, 0.714], ["H", "4a", 0.216, 0.912, 0.724], ["H", "4a", 0.238, 0.542, 0.695], ["H", "4a", 0.246, 0.964, 0.25], ["S", "4a", 0.0092, 0.2266, 0.817], ["O", "4a", 0.0047, 0.2392, 0.3293], ["O", "4a", 0.0171, 0.3511, 0.814], ["O", "4a", 0.0657, 0.5097, 0.4376], ["O", "4a", 0.0737, 0.1851, 0.9247], ["O", "4a", 0.0737, 0.9147, 0.4512], ["O", "4a", 0.1091, 0.627, 0.96], ["O", "4a", 0.1369, 0.1803, 0.7287], ["O", "4a", 0.1924, 0.6886, 0.7047], ["O", "4a", 0.1939, 0.0288, 0.2485], ["O", "4a", 0.2032, 0.8642, 0.964], ["O", "4a", 0.2269, 0.5318, 0.1726]]}}, "values": {"volume_Å3_per_atom": 10.06, "density_g_per_cm3": 1.76, "formation_energy_eV_per_atom": -1.004, "band_gap_eV": 4.43, "least_direct_gap_eV": 4.44, "magnetic_order": "none"}, "measured": ["The calculation began from the structure of COD 9017540 (Anderson et al., Mineralogical Magazine, 2005)."], "notes_on_the_results": {"notes": ["Relaxed ZnSO₄·7H₂O: space group P2_12_12_1, 108 atoms in the primitive cell, 10.06 Å³ per atom, 1.76 g/cm³", "Neighbours: Zn has 6 O at 2.10 to 2.26 Å [ZnO₆ octahedron, angles 86 to 94°]. H1, H4, H5, H6, H7, H8, H9, H12 and H14 have 1 O at 0.98 to 0.99 Å, and face 1 O at 1.79 to 1.97 Å (O–H···O 161 to 174°). H2, H3 and H11 have 1 O at 0.98 Å, and face 1 O at 2.01 to 2.24 Å (O–H···O 167 to 172°). H10 and H13 have 1 O at 1.00 Å, and face 1 O at 1.72 to 1.73 Å (O–H···O 174 to 179°). S has 4 O (2 at 1.50, 1 at 1.51 and 1 at 1.52 Å). O1, O5, O6, O9, O10 and O11 have 2 H at 0.98 to 1.00 Å (104 to 109° apart) and 1 Zn at 2.10 to 2.26 Å. O2, O4, O7 and O8 have 1 S at 1.50 to 1.52 Å. O3 has 2 H at 0.98 Å (105° apart).", "The strongest bonds, judged by their lengths, form separate ZnO₆H₁₂, SO₄ and H₂O groups, and the shortest contact between those is H–O at 1.72 Å. Between atoms other than H it is O–O at 2.72 Å.", "DFT ends in this structure both from the starting structure and from a learned potential's guess.", "Formation energy: −1.004 eV per atom, from hcp Zn (space group P6_3/mmc), H₂ molecules, orthorhombic S₈ (space group Fddd) and O₂ molecules.", "Magnetism: no moments survive from a start with parallel spins.", "Band gap (RPBE): 4.43 eV, indirect, from the zone-boundary point k = (0.5, 0, 0.5) to Γ. The least direct gap is 4.44 eV, at Γ. Here k is in the reciprocal axes of the conventional cell."]}, "run_times": {"this_calculation": ["The learned potential PET-MAD, first guess at the structure, which DFT may not use (108 atoms): 69 s on 4 vCPUs (Intel Xeon).", "RPBE single point, 2 runs (108 atoms, 12 k-points, spin-polarised): 45 s each on 16 vCPUs (AMD EPYC).", "RPBE relaxation, 5 runs (108 atoms): from 12 s (12 k-points, 2 steps) to 37 s (12 k-points, 11 steps) on 16 vCPUs, summing to 2.1 min.", "RPBE single point with band energies, 2 runs (108 atoms, 8 k-points): 33 s (bands at 16 k-points) and 45 s (bands at 47 k-points) on 16 vCPUs.", "Together these used 84 vCPU-minutes."]}}